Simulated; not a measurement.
{"formula": "Tl2AgHg2Br8", "space_group": "C2/m", "property": "Bader charges", "method": {"name": "r²SCAN+rVV10, with Bader's analysis of the density", "program": "our DFT code", "known_error": "In our tests on over 100 crystals, our DFT code's and VASP's mean charges of an element differed by 0.01 e in the median, and by about 0.3 e at most, in perchlorates, where our DFT code's match a calculation with all the electrons."}, "notes": ["Sites are numbered by element in the order of the structure's list, and are given only where an element's atoms differ by 0.05 e or more.", "A Bader charge is not an oxidation state: in a salt it's usually smaller, and in an alloy it also counts how the atoms share the space.", "Our own script averages the atoms' charges, and gives any maximum of the density on a bond between two like atoms of a non-metal or metalloid to those atoms.", "Electrons between the atoms, as in an electride, count as an atom's unless the density has a maximum there.", "The values leave out spin–orbit coupling."], "caution": "The crystal's structure or ground state is in some doubt; see the notes after the results.", "values": {"mean_charges_e": {"Tl": 0.72, "Ag": 0.61, "Hg": 0.71, "Br": -0.43}, "charges_of_unlike_sites_e": {"Br1": -0.37, "Br2": -0.39, "Br3": -0.48}, "mean_basin_volumes_Å3": {"Tl": 30.2, "Ag": 18.8, "Hg": 24.0, "Br": 33.1}}, "structure": {"cell": {"a": 11.828, "b": 7.01, "c": 9.848, "beta": 106.35}, "sites": [["Tl", "4i", 0.4014, 0, 0.1674], ["Ag", "2a", 0, 0, 0], ["Hg", "4i", 0.1385, 0, 0.3976], ["Br", "4i", 0.0784, 0, 0.7024], ["Br", "4i", 0.3535, 0, 0.5055], ["Br", "8j", 0.1484, 0.2555, 0.1315]], "relaxed_in": "r²SCAN+rVV10", "starting_structure": "a calculated one, made by putting other elements into a structure from the Materials Project or the Crystallography Open Database and relaxing it with the learned potential PET-OMat"}, "ground_state": {"method": "r²SCAN+rVV10", "program": "our DFT code", "energy_above_hull_meV_per_atom": 10, "magnetic_order": "none"}, "notes_on_the_results": {"notes": ["The remaining notes are on the crystal's structure and ground state.", "The crystal's strongest bonds, judged by their lengths, formed layers before its relaxation, and now form a three-dimensional network.", "The ground state's Fermi level lies about 0.4 eV above a gap of about 0.6 eV, with 1 electron between them for every 13 atoms, and about 0.4 eV below a gap of about 1.3 eV, with 1 hole between them for every 13 atoms."]}, "run_times": {"this_property": ["Our DFT code, r²SCAN+rVV10 single point with Bader charges (13 atoms, 245 k-points): 26 s on 16 vCPUs (Intel Xeon)."]}}